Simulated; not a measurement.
{"material": "amorphous Zr₀.₆Pr₀.₄O₁.₈ on monolayer WSe₂", "family": "amorphous insulators on monolayer channels", "design": {"channel": "WSe2", "host": "Zr", "guest": "Pr", "share": 0.4, "nitrogen": 0}, "what": "one periodic stack of amorphous Zr₀.₆Pr₀.₄O₁.₈ and monolayer WSe₂, with two interfaces", "formula": "Pr16W12Zr24H8O76Se24", "method": "A stack is periodic, with one perfect trigonal prismatic sheet of 12 formula units between the two faces of a film of the insulator. The film was melted and quenched alone by the learned potential PET-MAD, with every mass set to 25 u, and four hydrogens on each face, which extra anions balance (two H₂O in an oxide). Restraints kept it within 21 Å, the anions apart, and each hydrogen on an anion near its face. That potential, with D3's dispersion, laid the sheet on the film and set the stack's height. Then r²SCAN+rVV10 relaxed its atoms for up to about eight steps at Γ, and r²SCAN at one other k-point lined up the sheet and the film's middle by the potentials at their atoms. The insulator's edges are medians over 6 cells of the glass alone, which PET-MAD quenched and r²SCAN relaxed. They are from PBE0 with 1/ε∞ of exact exchange, in one snapshot of PET-MAD's zero-point and 300 K vibrations. The sheet is cut from the 2H crystal, as r²SCAN+rVV10 relaxes that. Its edges are the free sheet's in HSE06, each moved as spin–orbit coupling moves r²SCAN's. The code is our DFT code, but for the crystal, the spin–orbit shifts and the glass's ε∞, which are VASP's.", "check_against_measurements": {"summary": "This method failed its check, against 20 barriers for holes by photoemission on MoS₂ and WS₂ of one or more layers. A change of insulator was 1.31 eV off (root mean square), where 0.5 was allowed and predicting no change gives 1.28. The values were 1.0 eV off, and the worst, one each of TiO₂ and ZnO, 2.5 eV. Three changes of channel on silica were 0.95 eV off, against 0.57. Six conduction edges by internal photoemission were from 0.4 eV too low to 1.4 eV too high. These figures are from before hydrogen was tethered to the anions in the melt. The channel's gap, which the barrier for electrons subtracts, is unchecked, as are the density, the permittivity and the bonds.", "properties": {}}, "known_limit": "Where our DFT code holds a lanthanide's 4f shell in the core, it uses pslibrary's PAW files with an added f projector. That projector was set by agreement with VASP, so a repeat in VASP isn't wholly independent.", "caveats": ["The barriers rest on the dipoles of the film's faces, which the potential and the assumed amount of hydrogen set, and the standard errors leave that out. The potential feels no long-range field, and nothing keeps a film unpolarised. So a stack's barriers are for the film's middle, between faces whose own can differ by 2 eV. An insulator that is grown on a sheet may meet it quite differently, and its screening of the sheet's gap isn't included.", "A stack has a gap if r²SCAN gives it over 0.3 eV at its one k-point. The others are averaged in, and the mean is unsound if they are the majority.", "The learned potential treated Pr as La. DFT has Pr with its 4f shell in the core, so the edges leave out any 4f levels.", "By our own rule, a cell is partly crystallised if its cations' strongest Bragg peak is over half a perfect crystal's. Glassy ones have 0.15 to 0.4 of it, and some lie between.", "The hybrid's gaps of these glasses can miss those of real films by about 2 eV either way. Silica's is 9.9 eV against a measured 8.9 (Afanas'ev and Stesmans, 2000).", "The quick quench leaves defects in some films, such as molecules of water, or silicon with under four anions."], "this_stack": {"electron_barrier_ev": 2.24, "hole_barrier_ev": 1.614, "r2scan_gap_at_one_k_point_ev": 2.264}, "mean_of_all_stacks": {"electron_barrier_ev": 2.228, "hole_barrier_ev": 1.626, "percent_with_a_gap": 100.0}, "partly_crystallised": false, "strongest_bragg_peak_of_the_cations": 0.248, "closest_pair_across_without_hydrogen": {"atoms": "Se–O", "angstrom": 2.97}, "hydrogens_on_no_anion": 0, "oxygens_with_two_or_more_hydrogens": 0, "quench_ps": 15.0, "structure_from_learned_potential": {"lattice_angstrom": [[11.424, 0.0, 0.0], [-5.712, 9.894, 0.0], [0.0, 0.0, 24.25]], "sites_fractional": [["W", 0.173, 0.6698, 0.0643], ["Se", 0.8393, 0.3365, 0.9958], ["Se", 0.8419, 0.3369, 0.1316], ["W", 0.3377, 0.001, 0.0644], ["Se", 0.0068, 0.6699, 0.9954], ["Se", 0.0059, 0.6692, 0.1329], ["W", 0.1734, 0.1693, 0.064], ["Se", 0.8397, 0.8353, 0.9957], ["Se", 0.8407, 0.8363, 0.1337], ["W", 0.3386, 0.502, 0.065], ["Se", 0.0052, 0.1681, 0.9952], ["Se", 0.0062, 0.1702, 0.1316], ["W", 0.5054, 0.8364, 0.0661], ["Se", 0.1744, 0.5039, 0.9953], ["Se", 0.1716, 0.5022, 0.1329], ["W", 0.5054, 0.337, 0.0645], ["Se", 0.1728, 0.0022, 0.9952], ["Se", 0.1723, 0.0029, 0.1331], ["W", 0.6747, 0.6703, 0.0651], ["Se", 0.3399, 0.3372, 0.9958], ["Se", 0.3385, 0.3354, 0.1335], ["W", 0.8396, 0.0011, 0.0648], ["Se", 0.5071, 0.6707, 0.9983], ["Se", 0.5062, 0.6688, 0.1337], ["W", 0.6732, 0.1689, 0.0646], ["Se", 0.3406, 0.8358, 0.9958], ["Se", 0.338, 0.8358, 0.1339], ["W", 0.8402, 0.5039, 0.064], ["Se", 0.505, 0.1694, 0.9966], ["Se", 0.5048, 0.1685, 0.132], ["W", 0.0063, 0.8361, 0.0643], ["Se", 0.6725, 0.5033, 0.996], ["Se", 0.6733, 0.5025, 0.1328], ["W", 0.0074, 0.3371, 0.0632], ["Se", 0.6724, 0.9999, 0.9978], ["Se", 0.674, 0.0039, 0.1339], ["O", 0.6599, 0.1331, 0.8908], ["Pr", 0.4439, 0.4219, 0.8107], ["O", 0.9007, 0.3986, 0.4729], ["O", 0.8291, 0.9533, 0.6138], ["O", 0.5218, 0.3313, 0.64], ["Zr", 0.8026, 0.2018, 0.7106], ["O", 0.9692, 0.3181, 0.8647], ["Zr", 0.7318, 0.2723, 0.4252], ["O", 0.0669, 0.8392, 0.4933], ["O", 0.5488, 0.4189, 0.3334], ["Pr", 0.9113, 0.22, 0.3159], ["O", 0.4726, 0.6733, 0.6594], ["O", 0.1235, 0.0992, 0.6818], ["Zr", 0.669, 0.4722, 0.496], ["Zr", 0.3942, 0.0438, 0.4356], ["Pr", 0.6799, 0.6343, 0.3763], ["O", 0.7109, 0.0134, 0.3031], ["Pr", 0.4092, 0.9404, 0.6766], ["O", 0.9556, 0.0542, 0.8321], ["Zr", 0.7357, 0.9932, 0.4627], ["Zr", 0.4915, 0.2048, 0.5743], ["O", 0.9788, 0.2255, 0.7377], ["Zr", 0.5623, 0.947, 0.3524], ["Zr", 0.2193, 0.908, 0.5465], ["O", 0.9013, 0.7522, 0.3892], ["Pr", 0.0589, 0.994, 0.4087], ["O", 0.3791, 0.1769, 0.2732], ["O", 0.2208, 0.9156, 0.3918], ["O", 0.5879, 0.0518, 0.4318], ["O", 0.7511, 0.4825, 0.4208], ["O", 0.0986, 0.2384, 0.2605], ["Zr", 0.1755, 0.568, 0.595], ["O", 0.2363, 0.7712, 0.5982], ["O", 0.825, 0.6791, 0.8365], ["O", 0.3173, 0.1774, 0.4099], ["O", 0.6986, 0.3456, 0.5633], ["O", 0.6542, 0.0105, 0.6801], ["O", 0.7921, 0.3682, 0.7236], ["O", 0.3796, 0.9257, 0.8243], ["Pr", 0.7712, 0.5012, 0.6431], ["O", 0.1073, 0.8952, 0.8276], ["Pr", 0.2631, 0.9379, 0.2985], ["O", 0.3489, 0.5666, 0.563], ["O", 0.3365, 0.8875, 0.4881], ["O", 0.1185, 0.6844, 0.3013], ["O", 0.1745, 0.4944, 0.6672], ["Pr", 0.5207, 0.1555, 0.8182], ["O", 0.9757, 0.5151, 0.602], ["O", 0.9265, 0.9104, 0.74], ["O", 0.049, 0.4367, 0.3545], ["O", 0.3394, 0.7395, 0.7504], ["O", 0.2235, 0.6674, 0.8585], ["O", 0.3247, 0.0642, 0.6276], ["O", 0.2287, 0.6177, 0.4284], ["Pr", 0.4359, 0.6723, 0.4766], ["Zr", 0.8201, 0.1216, 0.8548], ["Pr", 0.484, 0.7928, 0.8403], ["O", 0.8443, 0.1702, 0.4148], ["O", 0.716, 0.9113, 0.869], ["Zr", 0.4468, 0.4903, 0.6113], ["O", 0.6084, 0.8336, 0.4077], ["O", 0.8493, 0.6032, 0.5233], ["O", 0.5392, 0.0598, 0.5911], ["O", 0.3294, 0.4382, 0.4458], ["O", 0.0754, 0.9492, 0.589], ["Zr", 0.0583, 0.8968, 0.671], ["O", 0.0847, 0.2053, 0.3736], ["Zr", 0.5655, 0.267, 0.3048], ["Pr", 0.8549, 0.8019, 0.5447], ["O", 0.6356, 0.759, 0.7779], ["Zr", 0.0633, 0.1192, 0.7608], ["O", 0.2805, 0.2972, 0.6155], ["Zr", 0.8147, 0.8392, 0.8176], ["Zr", 0.1959, 0.7909, 0.7969], ["O", 0.6248, 0.614, 0.4684], ["O", 0.384, 0.8079, 0.3237], ["Zr", 0.882, 0.3462, 0.5551], ["Zr", 0.328, 0.2799, 0.478], ["O", 0.4453, 0.1353, 0.7262], ["Pr", 0.9981, 0.651, 0.436], ["O", 0.4744, 0.0751, 0.3479], ["Zr", 0.2333, 0.6075, 0.3451], ["O", 0.264, 0.2178, 0.7687], ["O", 0.851, 0.2217, 0.6267], ["O", 0.7345, 0.5872, 0.727], ["O", 0.1748, 0.8495, 0.7179], ["O", 0.0791, 0.3872, 0.5489], ["Zr", 0.805, 0.5272, 0.7854], ["Pr", 0.0843, 0.3521, 0.4424], ["O", 0.0179, 0.5798, 0.7891], ["O", 0.7196, 0.117, 0.7888], ["Pr", 0.2908, 0.3053, 0.3232], ["O", 0.3334, 0.1042, 0.5165], ["Zr", 0.6994, 0.0225, 0.5932], ["Zr", 0.3288, 0.5722, 0.7163], ["O", 0.342, 0.527, 0.3268], ["O", 0.5626, 0.255, 0.4681], ["O", 0.6921, 0.3138, 0.2405], ["O", 0.6477, 0.6088, 0.6037], ["O", 0.8762, 0.9446, 0.4703], ["O", 0.3947, 0.2385, 0.8706], ["O", 0.8031, 0.1433, 0.5265], ["Zr", 0.3439, 0.2218, 0.6869], ["Pr", 0.0638, 0.1706, 0.5902], ["O", 0.0933, 0.996, 0.3092], ["Zr", 0.106, 0.4869, 0.8283], ["O", 0.4559, 0.5823, 0.8735], ["O", 0.7375, 0.2837, 0.3461], ["O", 0.1351, 0.1901, 0.4972], ["O", 0.894, 0.7413, 0.6457], ["O", 0.4116, 0.4409, 0.7045], ["O", 0.6258, 0.8781, 0.53], ["O", 0.4767, 0.383, 0.5379], ["O", 0.2506, 0.4685, 0.7906], ["Pr", 0.7044, 0.7722, 0.6829], ["O", 0.6353, 0.3922, 0.8188], ["H", 0.6576, 0.3065, 0.2039], ["H", 0.0722, 0.0479, 0.2835], ["H", 0.1037, 0.2441, 0.2208], ["H", 0.0279, 0.6194, 0.2911], ["H", 0.478, 0.5809, 0.9119], ["H", 0.3011, 0.1777, 0.8793], ["H", 0.1151, 0.9155, 0.8664], ["H", 0.6438, 0.1414, 0.9292]]}, "structure_after_r2scan": {"lattice_angstrom": [[11.424, 0.0, 0.0], [-5.712, 9.894, 0.0], [0.0, 0.0, 24.25]], "sites_fractional": [["W", 0.1738, 0.688, 0.0634], ["Se", 0.8424, 0.3569, 0.9944], ["Se", 0.8429, 0.3559, 0.1317], ["W", 0.34, 0.0213, 0.0629], ["Se", 0.0081, 0.6886, 0.9938], ["Se", 0.007, 0.6884, 0.1321], ["W", 0.1747, 0.1887, 0.0626], ["Se", 0.8403, 0.8548, 0.9938], ["Se", 0.8411, 0.8547, 0.1323], ["W", 0.3401, 0.5213, 0.0638], ["Se", 0.0064, 0.1873, 0.9938], ["Se", 0.0074, 0.1885, 0.1309], ["W", 0.5068, 0.8558, 0.0652], ["Se", 0.1751, 0.5222, 0.9941], ["Se", 0.1733, 0.5212, 0.1325], ["W", 0.5065, 0.3547, 0.0628], ["Se", 0.1739, 0.0215, 0.9937], ["Se", 0.1737, 0.0219, 0.1319], ["W", 0.6742, 0.6894, 0.0632], ["Se", 0.3408, 0.3565, 0.9939], ["Se", 0.3406, 0.3543, 0.1323], ["W", 0.8401, 0.0202, 0.0635], ["Se", 0.5059, 0.6906, 0.9958], ["Se", 0.5074, 0.688, 0.133], ["W", 0.6749, 0.1883, 0.0634], ["Se", 0.3411, 0.8545, 0.9947], ["Se", 0.3387, 0.8554, 0.133], ["W", 0.8411, 0.5224, 0.063], ["Se", 0.5077, 0.188, 0.9942], ["Se", 0.5065, 0.1872, 0.1314], ["W", 0.0071, 0.8549, 0.0628], ["Se", 0.6737, 0.5221, 0.9941], ["Se", 0.6738, 0.5222, 0.1314], ["W", 0.0084, 0.3557, 0.0626], ["Se", 0.6726, 0.0184, 0.9958], ["Se", 0.6753, 0.023, 0.1334], ["O", 0.6898, 0.1549, 0.8895], ["Pr", 0.457, 0.4274, 0.8049], ["O", 0.905, 0.3962, 0.4757], ["O", 0.8238, 0.9366, 0.6073], ["O", 0.5115, 0.3211, 0.6439], ["Zr", 0.8047, 0.1947, 0.7108], ["O", 0.969, 0.3172, 0.8589], ["Zr", 0.7409, 0.2689, 0.425], ["O", 0.0529, 0.7975, 0.4858], ["O", 0.5475, 0.4135, 0.3373], ["Pr", 0.9239, 0.2205, 0.3218], ["O", 0.4823, 0.6773, 0.6555], ["O", 0.1001, 0.0508, 0.6872], ["Zr", 0.6682, 0.4573, 0.4999], ["Zr", 0.4059, 0.042, 0.4344], ["Pr", 0.6791, 0.6274, 0.3826], ["O", 0.7203, 0.0154, 0.3054], ["Pr", 0.43, 0.9625, 0.6912], ["O", 0.9369, 0.0242, 0.8427], ["Zr", 0.738, 0.9857, 0.4634], ["Zr", 0.4792, 0.1893, 0.5817], ["O", 0.9465, 0.1827, 0.7574], ["Zr", 0.5665, 0.9378, 0.3516], ["Zr", 0.2117, 0.8802, 0.534], ["O", 0.9039, 0.7512, 0.3796], ["Pr", 0.06, 0.9844, 0.4084], ["O", 0.3861, 0.1737, 0.2739], ["O", 0.2242, 0.908, 0.3935], ["O", 0.5965, 0.0451, 0.4298], ["O", 0.7602, 0.4835, 0.4236], ["O", 0.0984, 0.2287, 0.2631], ["Zr", 0.1698, 0.5575, 0.6024], ["O", 0.1991, 0.7572, 0.5976], ["O", 0.8271, 0.6764, 0.8335], ["O", 0.3158, 0.1661, 0.4101], ["O", 0.6869, 0.3182, 0.5665], ["O", 0.66, 0.9988, 0.68], ["O", 0.8021, 0.3671, 0.7182], ["O", 0.3649, 0.9185, 0.8337], ["Pr", 0.7693, 0.4956, 0.6413], ["O", 0.1103, 0.9254, 0.8115], ["Pr", 0.2693, 0.9366, 0.3016], ["O", 0.3415, 0.5571, 0.5656], ["O", 0.3497, 0.8767, 0.4841], ["O", 0.1176, 0.6845, 0.3064], ["O", 0.1969, 0.5165, 0.6766], ["Pr", 0.5181, 0.1518, 0.8297], ["O", 0.9686, 0.4893, 0.6109], ["O", 0.8605, 0.8881, 0.7512], ["O", 0.0436, 0.4441, 0.361], ["O", 0.3454, 0.7559, 0.7541], ["O", 0.2027, 0.6551, 0.861], ["O", 0.3169, 0.055, 0.6363], ["O", 0.2418, 0.6116, 0.4279], ["Pr", 0.4398, 0.6661, 0.4812], ["Zr", 0.8209, 0.1191, 0.8391], ["Pr", 0.4447, 0.7562, 0.8437], ["O", 0.854, 0.1696, 0.4179], ["O", 0.6776, 0.9099, 0.8556], ["Zr", 0.4421, 0.48, 0.6155], ["O", 0.6087, 0.82, 0.4069], ["O", 0.8321, 0.5734, 0.5396], ["O", 0.5297, 0.045, 0.5987], ["O", 0.3402, 0.431, 0.4464], ["O", 0.0841, 0.9473, 0.5754], ["Zr", 0.0968, 0.8854, 0.6538], ["O", 0.0865, 0.2028, 0.3777], ["Zr", 0.5712, 0.2691, 0.3056], ["Pr", 0.8494, 0.7831, 0.543], ["O", 0.5705, 0.7028, 0.7709], ["Zr", 0.0433, 0.0679, 0.7709], ["O", 0.2661, 0.2815, 0.6209], ["Zr", 0.7538, 0.7985, 0.8189], ["Zr", 0.1909, 0.7925, 0.7965], ["O", 0.6352, 0.6111, 0.4767], ["O", 0.3885, 0.8006, 0.3201], ["Zr", 0.8797, 0.3346, 0.5575], ["Zr", 0.3262, 0.2671, 0.4792], ["O", 0.4363, 0.1431, 0.7376], ["Pr", 0.0002, 0.6349, 0.4168], ["O", 0.4795, 0.0684, 0.3477], ["Zr", 0.2399, 0.6031, 0.3447], ["O", 0.2391, 0.2194, 0.7677], ["O", 0.8586, 0.2015, 0.6267], ["O", 0.728, 0.5799, 0.7251], ["O", 0.1889, 0.8481, 0.7178], ["O", 0.0768, 0.3759, 0.5527], ["Zr", 0.8069, 0.5251, 0.7829], ["Pr", 0.0934, 0.3546, 0.4468], ["O", 0.0193, 0.5843, 0.7853], ["O", 0.6911, 0.1185, 0.7817], ["Pr", 0.2896, 0.2893, 0.3266], ["O", 0.3353, 0.0882, 0.5158], ["Zr", 0.692, 0.0088, 0.594], ["Zr", 0.3687, 0.6022, 0.7214], ["O", 0.3268, 0.5075, 0.3211], ["O", 0.5669, 0.249, 0.4623], ["O", 0.6898, 0.3418, 0.2386], ["O", 0.6417, 0.5976, 0.6047], ["O", 0.8749, 0.9312, 0.4686], ["O", 0.3911, 0.2482, 0.8693], ["O", 0.7966, 0.1329, 0.5269], ["Zr", 0.3249, 0.2122, 0.6921], ["Pr", 0.0512, 0.1485, 0.5887], ["O", 0.1081, 0.0068, 0.3112], ["Zr", 0.1032, 0.4822, 0.8221], ["O", 0.5408, 0.6104, 0.8715], ["O", 0.7437, 0.2821, 0.3454], ["O", 0.1339, 0.1835, 0.4971], ["O", 0.909, 0.7426, 0.6446], ["O", 0.4094, 0.4389, 0.7048], ["O", 0.6203, 0.8694, 0.5279], ["O", 0.472, 0.3646, 0.5402], ["O", 0.2859, 0.5052, 0.7998], ["Pr", 0.7138, 0.7683, 0.6797], ["O", 0.6407, 0.388, 0.8176], ["H", 0.653, 0.3677, 0.2082], ["H", 0.077, 0.0482, 0.2845], ["H", 0.1103, 0.2435, 0.2239], ["H", 0.0308, 0.625, 0.2901], ["H", 0.5528, 0.5817, 0.9074], ["H", 0.2945, 0.1897, 0.8702], ["H", 0.0772, 0.9141, 0.8492], ["H", 0.7252, 0.2158, 0.9206]]}, "definitions": "The barrier for holes is the channel's valence edge less the insulator's, and that for electrons is the insulator's conduction edge less the channel's. By our own rule, the glass's valence edge passes over one filled level for every 20 anions, which in oxides usually puts it 0.2 to 0.7 eV under the highest, and with nitrogen can put it further. Its conduction edge passes over up to as many empty levels that are spread over fewer than ten atoms.", "run_times": ["r²SCAN and HSE06 on the channel in our DFT code, 2 runs (3 to 12 atoms): 24 to 45 s each on 16 vCPUs (AMD EPYC, Intel Xeon).", "melt, quench and vibrations of the glass with PET-MAD, 6 runs (98 atoms): 1,494 to 2,670 s each on 4 vCPUs (AMD EPYC).", "r²SCAN relaxation of the glass in our DFT code, 6 runs (98 atoms): 124 to 771 s each on 16 vCPUs (AMD EPYC, Intel Xeon).", "levels of the glass in our DFT code, once with HSE06 and twice with dielectric-dependent PBE0, 6 runs (98 atoms): 216 to 422 s each on 16 vCPUs (AMD EPYC, Intel Xeon).", "melt and quench of the film with PET-MAD, 16 runs (124 atoms): 1,286 to 2,872 s each on 4 vCPUs (AMD EPYC, Intel Xeon).", "relaxation of the sheet on the film with PET-MAD and D3, 16 runs (160 atoms): 384 to 839 s each on 4 vCPUs (AMD EPYC).", "r²SCAN+rVV10 relaxation of the stack in our DFT code, 16 runs (160 atoms): 88 to 340 s each on 16 vCPUs (AMD EPYC, Intel Xeon)."]}